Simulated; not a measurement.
{"formula": "MgSnSe2", "space_group": "R-3m", "property": "lattice thermal conductivity", "of": {"temperature_K": 300}, "method": {"name": "the phonons' Boltzmann equation with three-phonon, four-phonon and isotope scattering, and wave-like tunnelling between branches, on forces from r²SCAN", "program": "The DFT code, phono3py 4.13 and FourPhonon 1.3, with our own scripts for the force constants", "known_error": "In our tests near 300 K, some in PBEsol, crystals that were too anharmonic for this method or had imaginary modes came out at 0.3 to 4 times the measured value."}, "notes": ["The crystal is taken as perfectly ordered, and any mixing of its elements on one kind of site, as in a solid solution, would usually lower the conductivity, and greatly if their masses differ widely.", "Wavevectors q are in the reciprocal axes of the conventional cell.", "The values leave out spin–orbit coupling."], "caution": "Some of these results are doubtful; see the notes after them.", "structure": {"cell": {"a": 4.072, "c": 20.226}, "sites": [["Mg", "3a", 0, 0, 0], ["Sn", "3b", 0, 0, 0.5], ["Se", "6c", 0, 0, 0.2594]], "relaxed_in": "r²SCAN", "starting_structure": "a calculated one from the Alexandria database"}, "values": {"conductivity_W_per_m_K": null}, "ground_state": {"method": "r²SCAN", "program": "dft", "energy_above_hull_meV_per_atom": 89, "magnetic_order": "none"}, "notes_on_the_results": {"notes": ["The conductivity isn't settled, since at 300 K the calculated widths of its phonons are on average 15.8% of their frequencies, counting none as over 100%, and we trust this perturbation theory only up to 8%. The fitted force constants give no imaginary phonon.", "The solution itself came to 1.03 W/(m K), as a mean over directions. That and the figures below may be far off, and count as no values. In our tests, crystals that were too anharmonic mostly came out at 0.4 to 0.9 times their measured conductivities, but CuI at 4 times. The force constants were fitted to the forces in 108 randomly displaced supercells, with Born charges found by perturbation theory with r²SCAN.", "By direction, the solution came to 0.96 W/(m K) in the plane of a and b, and 1.16 along c.", "The heat capacity is 1.66 MJ/(m³ K). In displacements as large as classical thermal motion's, the cubic forces are 24% of the harmonic ones. The strongest bonds set that figure, which says little of a loosely held atom. Over all the modes, most of which carry little heat, the phonons' widths are on average 15.8% of their frequencies. Four-phonon collisions make 21% of the scattering of those that carry the heat.", "Half of the heat is carried by phonons below 54 cm⁻¹, and nine tenths below 130, in a spectrum that reaches 275. Half is carried by free paths of over 2.0 nm, in modes that hold 2.7% of the heat capacity. Half is carried by phonons that are faster than 2.0 km/s, and half by those that live longer than 1.1 ps. These medians follow whichever modes still carry the heat, so more scattering can raise them.", "By frequency, in steps of 20 cm⁻¹ from zero, the shares of the heat are 15, 25, 13, 16, 11, 7, 4, 2, 1 and 2%, with 3% above 200. By branch, counted from the lowest at each wavevector, the first 6 carry 24, 21, 16, 9, 8 and 6%, and the other 6 together 16%.", "These are the 8 modes with the largest shares of the heat on this mesh of 3,249 wavevectors, each with its number of equivalent wavevectors, its frequency, speed and lifetime, and their joint share: branch 1 at q = (1/19, 0, 0), ×6, 12 cm⁻¹, 2.4 km/s, 25 ps, 3.0%; branch 1 at q = (0, 1/19, 1/3), ×6, 17 cm⁻¹, 2.2 km/s, 28 ps, 2.8%; branch 3 at q = (1/19, 0, 0), ×6, 21 cm⁻¹, 4.2 km/s, 7.4 ps, 2.7%; branch 2 at q = (1/19, 0, 1/3), ×6, 17 cm⁻¹, 2.3 km/s, 23 ps, 2.5%; branch 1 at q = (1/19, 0, 1/3), ×6, 17 cm⁻¹, 2.2 km/s, 22 ps, 2.2%; branch 2 at q = (1/19, 0, 0), ×6, 13 cm⁻¹, 2.6 km/s, 14 ps, 2.0%; branch 1 at q = (1/19, 1/19, 0), ×6, 19 cm⁻¹, 2.1 km/s, 25 ps, 1.8%; branch 1 at q = (1/19, 1/19, 2/3), ×12, 30 cm⁻¹, 2.0 km/s, 16 ps, 1.7%. The modes nearest Γ also stand for the longer waves that the mesh misses, so their shares, and those of the lowest frequencies, depend on the mesh. The four-phonon rates are sampled at random, so the lifetime and share of a mode that is scattered mostly that way can be far off.", "It would be 20% higher without four-phonon scattering, the same with one isotope of each element, and the same by relaxation times. Tunnelling between modes gives 37% of it, or 0.38 W/(m K), which is left out of the shares of the heat above. Our own correction for the longest sound waves, which phono3py's mesh samples poorly, gives 5% of the conductivity. In grains of 100 nm, whose walls scatter every phonon, it is 0.96 W/(m K), or 93% as much. That includes 0.38 W/(m K) of tunnelling, which was calculated again with the walls' scattering added to the modes' widths. Of the heat in those grains, tunnelling aside, half is carried below 63 cm⁻¹ and nine tenths below 134, and the lowest three branches carry 56%. With tunnelling, the conductivity within such a grain is 0.90 W/(m K) along a, 0.90 along b and 1.08 along c. Tunnelling isn't calculated again for the mean values without four-phonon scattering and with one isotope of each element, but is held at 0.38 W/(m K).", "By the fitted force constants, the lowest optical mode at Γ is 51 cm⁻¹, moving the atoms mostly perpendicular to c, with 59% of its kinetic energy on Sn and 40% on Se; and the lowest mode of the waves that double the cell, at q = (1/2, 0, 1/2), is 38 cm⁻¹, moving the atoms mostly along c, with 64% of its kinetic energy on Se and 36% on Sn. Under 40 cm⁻¹ the fit can be off by tens of cm⁻¹, and can hide a weak instability. A mode can be low because its atoms are heavy, so these shares needn't show which atom is held most loosely.", "At 300 K its phonons are strongly damped. Heat then also shifts their frequencies, which is left out, and can change the value by a third or more.", "A separate calculation of its harmonic spectrum, by frozen waves, found no imaginary mode at its own wavevectors.", "The remaining notes are on the crystal's structure and ground state.", "At its size, the gap in r²SCAN is typically 20 to 40% too narrow, by our tests, and can be under half the real one."]}, "run_times": {"this_property": ["Drawing of randomly displaced supercells: 1 s on 4 vCPUs (AMD EPYC).", "r²SCAN single point, 16 runs: from 6 s (32 atoms, 12 k-points) to 39 s (32 atoms, 24 k-points) on 16 vCPUs, summing to 4.9 min.", "r²SCAN single point, 96 runs: from 9 s (16 atoms, 2×2×2 k-mesh) to 84 s (24 atoms, 18 k-points) on 4 vCPUs (Intel Xeon), summing to 53 min.", "r²SCAN DFPT permittivity and Born charges with their ground state (4 atoms, 256 k-points, further k-points of its own for the field's response): 72 s on 4 vCPUs (Intel Xeon).", "phono3py and FourPhonon, phonon Boltzmann transport with three-phonon scattering and randomly sampled four-phonon processes, after a fit of force constants to given forces (4 atoms, 3,249 three-phonon q-points): 2.0 min on 16 vCPUs (Intel Xeon).", "Together these used 5.5 vCPU-hours."]}}